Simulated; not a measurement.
{"formula": "C9H11NO5", "space_group": "P2_1", "property": "Bader charges", "method": {"name": "r²SCAN+rVV10, with Bader's analysis of the density", "program": "our DFT code", "known_error": "In our tests on over 100 crystals, our DFT code's and VASP's mean charges of an element differed by 0.01 e in the median, and by about 0.3 e at most, in perchlorates, where our DFT code's match a calculation with all the electrons."}, "notes": ["Sites are numbered by element in the order of the structure's list, and are given only where an element's atoms differ by 0.05 e or more.", "A Bader charge is not an oxidation state: in a salt it's usually smaller, and in an alloy it also counts how the atoms share the space.", "Our own script averages the atoms' charges, and gives any maximum of the density on a bond between two like atoms of a non-metal or metalloid to those atoms.", "The remaining notes are on the crystal's structure and ground state.", "In a crystal of molecules, the gap in r²SCAN+rVV10 was typically 35 to 45% narrower than by G₀W₀ in our tests."], "structure": {"cell": {"a": 8.132, "b": 6.168, "c": 9.223, "beta": 108.49}, "sites": [["C", "2a", 0.02, 0, 0.1683], ["C", "2a", 0.0319, 0.7889, 0.2546], ["C", "2a", 0.1032, 0.2761, 0.5579], ["C", "2a", 0.1427, 0.6222, 0.8829], ["C", "2a", 0.1665, 0.7885, 0.4147], ["C", "2a", 0.2921, 0.3, 0.8211], ["C", "2a", 0.3007, 0.5439, 0.8472], ["C", "2a", 0.4394, 0.4052, 0.3052], ["C", "2a", 0.4444, 0.2149, 0.775], ["H", "2a", 0.0575, 0.6596, 0.1837], ["H", "2a", 0.1419, 0.0845, 0.185], ["H", "2a", 0.1358, 0.7956, 0.9019], ["H", "2a", 0.2412, 0.6395, 0.4372], ["H", "2a", 0.25, 0.9302, 0.4359], ["H", "2a", 0.2968, 0.2161, 0.9273], ["H", "2a", 0.306, 0.6263, 0.7442], ["H", "2a", 0.3104, 0.448, 0.2308], ["H", "2a", 0.4184, 0.5868, 0.9394], ["H", "2a", 0.4576, 0.46, 0.4214], ["H", "2a", 0.4593, 0.2309, 0.3037], ["O", "2a", 0.0667, 0.7959, 0.5203], ["O", "2a", 0.0892, 0.4896, 0.9889], ["O", "2a", 0.2154, 0.2844, 0.4965], ["O", "2a", 0.4297, 0.0019, 0.7496], ["O", "2a", 0.4325, 0.8235, 0.2273], ["N", "2a", 0.127, 0.2439, 0.7091]], "relaxed_in": "r²SCAN+rVV10", "starting_structure": "a measured one from the Crystallography Open Database"}, "values": {"mean_charges_e": {"C": 0.69, "H": 0.07, "O": -1.16, "N": -1.22}, "charges_of_unlike_sites_e": {"C1": 0.37, "C2": 0.37, "C3": 2.12, "C4": 0.39, "C5": 0.41, "C6": 0.39, "C7": 0.04, "C8": 0.4, "C9": 1.68, "H1": 0.1, "H2": 0.09, "H3": 0.08, "H4": 0.09, "H5": 0.09, "H6": 0.07, "H7": 0.06, "H8": 0.08, "H9": 0.02, "H10": 0.06, "H11": 0.07, "O1": -1.13, "O2": -1.0, "O3": -1.26, "O4": -1.16, "O5": -1.23}, "mean_basin_volumes_Å3": {"C": 6.9, "H": 6.2, "O": 15.5, "N": 10.8}}, "ground_state": {"method": "r²SCAN+rVV10", "program": "our DFT code", "energy_above_hull_meV_per_atom": 261, "magnetic_order": "none"}, "run_times": {"this_property": ["Our DFT code, r²SCAN+rVV10 single point with Bader charges (52 atoms, 96 k-points): 40 s on 16 vCPUs (AMD EPYC)."]}}